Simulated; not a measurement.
{"step": "Ni(iPr-amd)2* → Ni(CH3CH(CH3)NC(CH2)NCH(CH3)CH3)(iPr-amd)* + H*", "covered_by": "Si*, 4 in the cell, or 2.6 a nm²", "abbreviations": {"iPr-amd": "N,N'-diisopropylacetamidinate, C8H17N2"}, "face": "NiSi(111)", "about": "Part of a network of reactions for the thermal atomic layer deposition of NiSi on itself. The slab was cut from the crystal at rev-vdW-DF2's lattice (a = 5.156, b = 3.364, c = 5.600 Å), and is 8.2 Å thick, with its lowest 57% of atoms held and Ni and Si outermost. In rev-vdW-DF2 it had the lowest surface energy, by only 1 to 3%, of 39 endings of 9 low-index faces that aren't polar, each in its smallest cell, at chemical potentials midway between those of the film's equilibria with its two neighbouring solids. In rev-vdW-DF2's tests of this slab with Cl, CO and an adatom, a finer k-mesh than the energies' moved an energy of adsorption by up to 0.01 eV (0.8%), a wider cell (where the site was the same) by 0.009 eV (0.7%), and more held layers by 0.03 eV (2.3%), where the percentages are of those energies' mean size.", "method": "Plane-wave PAW DFT in our DFT code. rev-vdW-DF2 made the structures and vibrations, from starts that learned potentials proposed, and r²SCAN+rVV10, optB88-vdW and RPBE are single points on those structures. optB88-vdW is close kin to rev-vdW-DF2, so their agreement shows little. RPBE has no dispersion, so it binds large fragments too weakly, to the slab and to each other. A star marks what is adsorbed. Energies are electronic, with no zero-point energy unless they say so. PET-MAD ran with D3 dispersion. The slab is Ni56Si64, with its lowest 68 atoms held, in a cell of 1.54 nm² by 27.5 Å, with a dipole correction. Its k-mesh is 2×2 shifted for structures and 3×3 shifted for energies, which are extrapolated from a Gaussian smearing of 0.2 eV. Each energy had a search for lower electronic states. rev-vdW-DF2's also tested for a magnet, and the other methods have spin only where it found one. In a bond or a structure the slab's atoms are marked (s) and the layer's (l), and z is from the slab's highest atom under the layer alone. Atoms count as bonded within 1.22 times the sum of their covalent radii plus 0.1 Å, and hollows of different stacking aren't told apart. Wavenumbers are with the slab held still, so by the reduced mass the stretch of a bond to one of its atoms is too low, by up to about half where that atom is much the lighter. The layer is held still too, so the stretch of a heavy atom's bond to one of its light atoms can be several times too low. The layer serves as the surface. Its atoms stay near their places in the lowest arrangement found in which all touch the slab, and none of the slab's moves by over about 1.8 Å. Each energy is taken against that layer alone. Whatever the equation names is added to the whole layer. Whether such a layer would form, or last at a process's temperature, isn't tested here. Each reactant and product is at its lowest found, in a cell of its own with the whole layer.", "the_layer_alone_in_rev-vdW-DF2": {"copies_by_their_bonds": {"Si to 2 Ni and 3 Si": 4}}, "search": "The learned potential PET-MAD began 18 scans and 40 guesses with the bonds half made, and refined the lowest. DFT tried 3 of its lowest paths, and a lower one may exist. Moves between sites are taken to be faster than the step.", "known_errors": ["Against 15 barriers of small molecules on Ru, Rh, Ir and NiAl, derived from measurements (three are those of functionals that match molecular beams, one of them RPBE), the mean absolute error was 0.41 eV (46% of the mean size) in rev-vdW-DF2, 0.50 (55%) in r²SCAN+rVV10, 0.35 (39%) in optB88-vdW and 0.16 (18%) in RPBE. On average rev-vdW-DF2 put the 7 from the gas 0.56 eV (77%) too low, the 5 splittings on the surface 0.29 eV (31%) too low and the 3 recombinations 0.28 eV (22%) too high. In rev-vdW-DF2, 29 differences between them of over 0.2 eV (0.87 on average) were 58% off, and 86% had the right sign. So rev-vdW-DF2 missed our pass mark (0.2 eV and 25%, with differences under 50% off and 85% right in sign). RPBE met it. Trends between faces are barely tested. No measured case had a halogen, a precursor or a large ligand, or was on Mo or a silicide.", "In all 26 whole reactions that were checked against tabulated enthalpies (of metal halides, carbonyls and RuO₄), all four methods put the way from the gaseous precursor to the film too far uphill, by a mean 1.6 to 1.9 eV a molecule (47% to 57% of the mean size). Their spread doesn't show this error, and how it's shared among the steps is unknown.", "That check is of clean faces. Among spectators only two values were checked, water's binding among O on Ru and CO's barrier to burning among O on Rh (with 0.44 of a layer, against the measured 0.5), and the mean absolute error was 0.18 eV (20% of the mean size) in rev-vdW-DF2, 0.33 (37%) in r²SCAN+rVV10, 0.18 (21%) in optB88-vdW and 0.27 (30%) in RPBE. These are too few for a pass.", "A lower arrangement may exist. A fragment that is no step's reactant has seldom had such a start.", "Of 161 random states and tops on covered faces, a search twice as long from another seed found one lower by over 0.1 eV for 29 (18%), by 1.12 eV at most, and only a higher one for 25. It found one for 1 of the 2 that had none.", "In 14 random cases with no spin in the narrower cells, VASP's r²SCAN+rVV10 gave the saddles' heights over their two ends within 0.008 eV of this program's on average (1.0% of their mean size), and 0.04 eV at worst."], "outcome": "The top is a saddle that was converged on DFT's forces, with a negative curvature along its mode. DFT relaxations from its two sides gave the structures before and after it. Those could stop at 0.05 eV/Å, so either may be a shelf and no true minimum.", "top_above_the_reactants_eV": {"covered": {"rev-vdW-DF2": 2.52, "r²SCAN+rVV10": 2.52, "optB88-vdW": 2.45, "RPBE": 2.47, "range": "0.07 eV, 3% of their mean size (0.07 eV without RPBE)"}, "clean": {"rev-vdW-DF2": 1.15, "r²SCAN+rVV10": 1.2, "optB88-vdW": 1.21, "RPBE": 1.39}}, "top_above_the_free_molecule_eV": {"covered": {"rev-vdW-DF2": -0.86, "r²SCAN+rVV10": -1.05, "optB88-vdW": -1.12, "RPBE": 2.21, "range": "3.33 eV, 254% of their mean size (0.26 eV without RPBE)", "signs": "differ, but only by RPBE's"}, "clean": {"rev-vdW-DF2": -2.42, "r²SCAN+rVV10": -2.68, "optB88-vdW": -2.59, "RPBE": 1.29}}, "rise_of_the_top_from_the_clean_face_eV": {"rev-vdW-DF2": 1.56, "r²SCAN+rVV10": 1.63, "optB88-vdW": 1.47, "RPBE": 0.93, "range": "0.70 eV, 50% of their mean size (0.16 eV without RPBE)", "signs": "agree"}, "rates": {"about": "By transition-state theory, at kT/h over the highest in free energy of the top and the two sides, with no tunnelling, diffusion or count of equivalent paths. Where two fragments meet, a constant is per site, and is to be multiplied by both coverages. The adsorbate's atoms vibrate harmonically on a rigid slab, with imaginary modes and those under 50 cm⁻¹ raised to that, which understates the entropy of what is loosely bound. They leave out the layer's own vibrations and the entropy of its arrangements. The products apart have no energy here, so no rise to them is counted.", "°C": [200, 300, 400], "forward": {"rev-vdW-DF2_zero_point_change_to_the_top_eV": -0.17, "rev-vdW-DF2_prefactor_over_the_top_at_300_°C_per_s": "2.9e+12", "log10_rate_constant_per_s": {"rev-vdW-DF2": [-12.7, -8.3, -5.1], "r²SCAN+rVV10": [-12.6, -8.2, -5.1], "optB88-vdW": [-11.9, -7.6, -4.6], "RPBE": [-12.1, -7.8, -4.7], "range": [0.8, 0.7, 0.5], "range_without_RPBE": [0.8, 0.7, 0.5]}}, "from_the_gas": {"about": "Of an ideal gas that is trapped at every collision, and then either leaves or takes this step, on 15 sites a nm².", "collisions_per_site_and_s_at_10_Pa": [4400.0, 4000.0, 3700.0], "log10_chance_per_collision": {"rev-vdW-DF2": [0.0, -0.8, -1.9], "r²SCAN+rVV10": [0.0, 0.0, -0.6], "optB88-vdW": [0.0, 0.0, -0.3], "RPBE": [-31.7, -27.7, -24.9], "range": [31.7, 27.7, 24.6], "range_without_RPBE": [0.0, 0.8, 1.6]}}}, "in_rev-vdW-DF2": {"apart": {"Ni(iPr-amd)2*": "Ni to 1 Ni and 4 Si; N to 1 Si (×2)"}, "along_the_path": {"before": {"eV_against_the_top_on_the_structures_mesh": -0.89, "parting_C29–H32_Å": 1.1, "bonded": "N to 1 Si (×2)"}, "top": {"eV_against_the_top_on_the_structures_mesh": 0.0, "parting_C29–H32_Å": 1.73, "bonded": "N to 1 Si (×2); H to 1 Si"}, "after": {"eV_against_the_top_on_the_structures_mesh": -0.09, "parting_C29–H32_Å": 2.44, "bonded": "N to 1 Si (×2); H to 1 Si"}}, "at_the_top": {"bonds_to_the_slab_Å": {"N18–Si(l)": [1.93], "H32–Si(l)": [1.6], "N34–Si(s)": [1.98]}, "own_bonds_Å": {"C2–C6": 1.5, "Ni1–N7": 1.92, "C6–N7": 1.29, "N7–C8": 1.47, "C8–C10": 1.52, "C8–C14": 1.53, "Ni1–N18": 2.1, "C6–N18": 1.44, "N18–C19": 1.52, "C19–C21": 1.52, "C19–C25": 1.53, "C29–C33": 1.39, "Ni1–N34": 2.02, "C33–N34": 1.45, "N34–C35": 1.5, "C35–C37": 1.54, "C35–C41": 1.53, "Ni1–N45": 1.88, "C33–N45": 1.34, "N45–C46": 1.46, "C46–C48": 1.54, "C46–C52": 1.53}, "bader_charge_e": -1.04, "bader_charges_e": {"Ni1": 0.78, "C2": -0.01, "C6": 0.93, "N7": -1.12, "C8": 0.34, "C10": 0.01, "C14": 0.03, "N18": -1.26, "C19": 0.28, "C21": 0.01, "C25": 0.02, "C29": -0.1, "C33": 0.78, "N34": -1.22, "C35": 0.31, "C37": 0.01, "C41": 0.01, "N45": -1.09, "C46": 0.37, "C48": 0.02, "C52": 0.01}, "work_function_eV": {"the_layer_alone": 4.86, "with_it": 3.28}, "wavenumbers_cm-1": "415i 34 49 54 63 73 85 86 97 110 115 121 129 137 145 149 154 158 163 174 182 186 195 202 203 216 219 236 251 260 267 274 279 285 306 314 320 362 384 397 403 412 416 423 438 454 463 499 523 537 551 592 601 641 651 686 745 772 793 809 824 832 867 870 895 897 909 911 918 921 924 928 935 938 946 957 994 1016 1024 1085 1089 1099 1115 1119 1126 1130 1135 1141 1147 1150 1158 1166 1209 1280 1284 1307 1307 1313 1326 1328 1337 1341 1345 1346 1349 1351 1354 1361 1362 1367 1367 1409 1410 1416 1419 1420 1423 1424 1428 1430 1432 1435 1437 1441 1444 1448 1449 1451 1457 1458 1582 1611 2866 2922 2930 2931 2938 2941 2943 2946 2947 2953 2955 2975 2976 2997 3000 3001 3003 3006 3007 3008 3011 3012 3016 3021 3025 3032 3033 3037 3038 3053 3059 3109 3204", "structure_Å": "Ni1 0.00 0.00 2.90; C2 -0.39 -3.93 3.10; H3 -1.25 -4.24 2.48; H4 0.49 -4.46 2.72; H5 -0.59 -4.26 4.14; C6 -0.21 -2.45 3.02; N7 -1.06 -1.54 3.35; C8 -2.36 -1.90 3.94; H9 -2.44 -3.00 3.92; C10 -3.51 -1.37 3.11; H11 -4.47 -1.60 3.59; H12 -3.51 -1.84 2.12; H13 -3.46 -0.28 2.95; C14 -2.38 -1.48 5.41; H15 -2.27 -0.39 5.53; H16 -3.34 -1.78 5.87; H17 -1.56 -1.96 5.97; N18 0.99 -1.81 2.54; C19 2.22 -2.43 3.18; H20 2.32 -3.43 2.73; C21 3.48 -1.65 2.85; H22 4.35 -2.32 2.90; H23 3.45 -1.25 1.82; H24 3.65 -0.82 3.54; C25 2.06 -2.60 4.70; H26 1.31 -3.35 4.97; H27 1.79 -1.65 5.18; H28 3.03 -2.93 5.11; C29 0.29 3.75 3.53; H30 1.26 4.23 3.46; H31 -0.48 4.28 4.08; H32 0.04 4.13 1.86; C33 0.15 2.40 3.25; N34 1.13 1.63 2.51; C35 2.52 1.65 3.07; H36 3.06 0.92 2.45; C37 3.28 2.99 2.98; H38 2.97 3.59 2.11; H39 4.35 2.79 2.85; H40 3.15 3.59 3.89; C41 2.50 1.20 4.53; H42 2.01 1.96 5.16; H43 1.96 0.25 4.65; H44 3.53 1.06 4.90; N45 -0.90 1.58 3.38; C46 -2.13 1.92 4.10; H47 -2.72 1.00 4.10; C48 -1.88 2.30 5.57; H49 -1.22 1.56 6.05; H50 -2.83 2.31 6.11; H51 -1.41 3.28 5.67; C52 -2.97 2.96 3.35; H53 -3.21 2.61 2.34; H54 -3.91 3.13 3.89; H55 -2.45 3.93 3.25; Si(l) 0.95 -2.02 0.62; Si(l) -0.19 3.90 0.29; Si(s) 0.84 1.68 0.55"}}, "notes": ["Ni(iPr-amd)2* is bound differently on the clean face (Ni to 2 Ni and 3 Si; N to 1 Si (×2)), so the two faces' values are of unlike states.", "The two faces' tops are bound in unlike ways, so their difference includes a change of path."], "doubts": ["Some of these results are doubtful; see the notes after them."], "notes_on_the_results": {"doubts": ["Ni(iPr-amd)2* moves an atom of the slab or the layer by 1.4 Å, so it doesn't simply lie on the face as that was cut."]}, "run_times": ["a search for a fragment's layers with the learned potential PET-MAD (148 atoms): 4,664 s on 16 vCPUs (AMD EPYC).", "anneals by molecular dynamics, and relaxations with a learned potential, and not DFT (124 atoms): 151 s on one shared H100.", "relaxations with a learned potential, and not DFT (124 atoms): 2 s on one shared H100.", "rev-vdW-DF2 relaxation of a slab in our DFT code, 3 runs (124 atoms): 128 to 151 s each on 16 vCPUs (AMD EPYC).", "rev-vdW-DF2 single point on a slab in our DFT code, with a search for lower electronic states, 4 runs (124 to 179 atoms): 51 to 3,408 s each on 16 vCPUs (AMD EPYC, Intel Xeon).", "a search for a fragment's poses with the learned potential PET-MAD (179 atoms): 3,578 s on 16 vCPUs (Intel Xeon).", "a search for a step's saddles with the learned potential PET-MAD, 2 runs (179 atoms): 2,725 to 4,118 s each on 16 vCPUs (AMD EPYC, Intel Xeon).", "rev-vdW-DF2 search for a saddle and its ends in our DFT code, with the learned potential PET-MAD choosing the steps (179 atoms): 2,542 s on 16 vCPUs (AMD EPYC).", "r²SCAN+rVV10 single point on a slab in our DFT code, with a search for lower electronic states, 2 runs (124 to 179 atoms): 375 to 1,341 s each on 16 vCPUs (AMD EPYC, Intel Xeon).", "optB88-vdW single point on a slab in our DFT code, with a search for lower electronic states, 2 runs (124 to 179 atoms): 151 to 260 s each on 16 vCPUs (AMD EPYC, Intel Xeon).", "RPBE single point on a slab in our DFT code, with a search for lower electronic states, 2 runs (124 to 179 atoms): 109 to 259 s each on 16 vCPUs (AMD EPYC, Intel Xeon).", "rev-vdW-DF2 force constants of an adsorbate by finite differences in our DFT code, 10 runs (179 atoms): 909 to 2,874 s each on 16 vCPUs (AMD EPYC, Intel Xeon)."]}